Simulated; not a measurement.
{"material": "Ti(0001) on Al-ended Ti₂AlC(0001) (211 MAX structure)", "family": "metal films on ceramics with which they would react", "design": {"metal": "Ti(0001)", "substrate": "Ti2AlC(0001):Al"}, "interface": "Ti(0001) on Al-ended Ti₂AlC(0001) (211 MAX structure)", "metal_structure": "hcp", "model": "A clean film on a clean face, at 0 K. It is strained to a common cell with at least six of its atoms to a layer, and never to a smaller one or a multiple of that, even where the two lattices match, so it usually meets the face at many different sites. The work of adhesion is the work to part them, or twice the metal's surface energy if that is less. The contact angle follows from it by the Young–Dupré equation.", "method": "r²SCAN+rVV10 with PAW at 450 eV, in the DFT code. The learned potential PET-MAD searched for the face's reconstruction and the film's placing, and DFT relaxed the lowest that it found, with the ceramic's lower half held and the film's outer layers rigid. There is no dipole correction. The metal's surface energy is for the film's own strain, by r²SCAN+rVV10, with its own PAW datasets and a smooth cutoff centred on 360 eV. The crystal was strained in the plane as the film is, and its planes' spacing was relaxed. A slab of eight such planes, with one cell in the plane and so no room to reconstruct, was relaxed, and counted from that crystal. With no strain that method gives 2.40 J/m², against 2.40 at 450 eV in the DFT code. Each material's crystal, the ceramic's surface energy and an insulator's band edges were calculated once beforehand, and aren't among this design's timed runs. The crystals and edges are from the DFT code, and a surface energy whose method isn't given above is from the DFT code.", "check_against_measurements": {"summary": "This method failed its check. On 45 pairs that would react, changes in the work of adhesion were 1.3 J/m² from those of liquid drops, mostly read at second hand, where 0.45 was allowed and predicting none gives 0.94. Under half of the large changes had the right sign. The drops' works were divided by 0.78, for temperature. A real drop lies on the products of its reaction, while this film lies on the unreacted crystal. The angle was not scored, and the height and any barrier are unchecked.", "properties": {}}, "warnings": ["This face's ending names its highest atoms, or an ionic crystal's highest cation, which needn't make up its whole outer plane."], "caution": "Some of these results are doubtful; see the notes after them.", "work_of_adhesion_J_per_m2": 3.62, "work_to_part_J_per_m2": 3.62, "work_to_part_before_sides_relax_J_per_m2": 3.98, "work_to_part_by_PET_MAD_J_per_m2": 3.51, "given_back_as_sides_relax_J_per_m2": {"film": 0.13, "ceramic": 0.23}, "contact_angle_degrees": 54, "metal_surface_energy_J_per_m2": 2.27, "ceramic_surface_energy_mean_of_both_faces_J_per_m2": 2.33, "first_layer_above_highest_ceramic_atom_angstrom": 2.27, "first_layer_to_nearest_ceramic_atom": {"Ti–Al": {"least_angstrom": 2.68, "mean_angstrom": 2.73, "film_atoms": 7, "film_atoms_near_the_least": 7, "near_means_within_angstrom": 0.35}, "Ti–Ti": {"least_angstrom": 4.65, "mean_angstrom": 4.71, "film_atoms": 7, "film_atoms_near_the_least": 7, "near_means_within_angstrom": 0.35}, "Ti–C": {"least_angstrom": 5.76, "mean_angstrom": 5.84, "film_atoms": 7, "film_atoms_near_the_least": 7, "near_means_within_angstrom": 0.35}}, "in_the_top_angstrom_of_a_cell_of_the_bare_face": "1 Al", "area_angstrom2": 56.4, "film_principal_strains": [0.0415, 0.0415], "angle_as_laid_between_film_shortest_in_plane_bond_and_face_shortest_repeat_degrees": 21.8, "k_mesh": [4, 4, 1], "crystals": ["Ti₂AlC is indexed in P63/mmc, with a = 3.049 Å, c = 13.687 Å, as DFT relaxed it. It started from the Materials Project's entry mp-12990, which PET-MAD relaxed first."], "structure_relaxed_by_PET_MAD": {"cell_angstrom": [[-1.525, 7.923, 0.0], [-7.624, 2.641, 0.0], [0.0, 0.0, 31.541]], "elements": ["Al", "Al", "Al", "Al", "Al", "Al", "Al", "Ti", "Ti", "Ti", "Ti", "Ti", "Ti", "Ti", "C", "C", "C", "C", "C", "C", "C", "Ti", "Ti", "Ti", "Ti", "Ti", "Ti", "Ti", "Al", "Al", "Al", "Al", "Al", "Al", "Al", "Ti", "Ti", "Ti", "Ti", "Ti", "Ti", "Ti", "C", "C", "C", "C", "C", "C", "C", "Ti", "Ti", "Ti", "Ti", "Ti", "Ti", "Ti", "Ti", "Ti", "Ti", "Ti", "Ti", "Ti", "Ti", "Ti", "Ti", "Ti", "Ti", "Ti", "Ti", "Ti", "Ti", "Ti", "Ti", "Ti", "Ti", "Ti", "Ti", "Ti", "Ti", "Ti", "Ti", "Ti", "Ti", "Ti"], "positions_angstrom": [[-3.206, 4.123, 16.887], [-8.08, 5.722, 16.886], [-1.496, 0.582, 17.007], [-6.102, 3.518, 16.915], [-0.92, 5.978, 16.883], [-5.864, 8.983, 17.008], [-4.846, 6.28, 17.006], [-1.528, 4.397, 14.598], [-6.16, 7.063, 14.674], [-7.637, 4.344, 14.605], [-4.619, 4.433, 14.606], [-7.576, 9.697, 14.605], [-3.004, 1.794, 14.674], [-3.044, 6.978, 14.674], [-7.621, 7.924, 13.462], [-4.577, 7.919, 13.542], [-6.124, 5.296, 13.484], [-3.06, 5.279, 13.464], [-4.55, 2.648, 13.483], [-1.525, 2.629, 13.463], [-0.006, -0.032, 13.483], [-3.052, 3.52, 12.325], [-7.628, 6.157, 12.325], [-1.538, 0.857, 12.347], [-6.102, 3.517, 12.328], [-1.526, 6.157, 12.325], [-6.08, 8.8, 12.347], [-4.588, 6.177, 12.348], [-1.525, 4.401, 10.059], [-6.099, 7.042, 10.059], [-7.624, 4.401, 10.059], [-4.574, 4.401, 10.059], [-7.624, 9.683, 10.059], [-3.049, 1.761, 10.059], [-3.049, 7.042, 10.059], [-3.05, 3.52, 7.792], [-7.624, 6.161, 7.792], [-1.525, 0.88, 7.792], [-6.1, 3.52, 7.792], [-1.525, 6.161, 7.792], [-6.1, 8.802, 7.792], [-4.575, 6.161, 7.792], [-7.624, 7.922, 6.618], [-4.575, 7.922, 6.618], [-6.099, 5.281, 6.618], [-3.05, 5.281, 6.618], [-4.575, 2.641, 6.618], [-1.525, 2.641, 6.618], [-1.525, 7.922, 6.618], [-1.525, 4.401, 5.5], [-6.099, 7.042, 5.5], [-7.624, 4.401, 5.5], [-4.575, 4.401, 5.5], [-7.624, 9.683, 5.5], [-3.05, 1.761, 5.5], [-3.05, 7.042, 5.5], [-11.709, 13.345, 19.119], [-9.275, 11.854, 19.218], [-7.165, 9.798, 19.217], [-12.197, 10.564, 19.299], [-10.033, 8.745, 19.11], [-8.752, 14.87, 19.11], [-14.072, 15.302, 19.217], [-13.466, 13.779, 21.41], [-11.063, 11.947, 21.457], [-8.774, 10.044, 21.412], [-6.337, 8.203, 21.454], [-11.557, 8.882, 21.454], [-10.666, 14.966, 21.31], [-8.255, 13.133, 21.412], [-11.756, 13.576, 23.728], [-9.36, 11.69, 23.728], [-6.965, 9.804, 23.728], [-12.192, 10.558, 23.728], [-9.796, 8.672, 23.728], [-8.925, 14.708, 23.728], [-14.152, 15.463, 23.728], [-13.499, 13.828, 26.041], [-11.103, 11.942, 26.041], [-8.707, 10.055, 26.041], [-6.311, 8.169, 26.041], [-11.539, 8.923, 26.041], [-10.667, 14.96, 26.041], [-8.272, 13.073, 26.041]]}, "structure_relaxed_by_DFT": {"cell_angstrom": [[-1.525, 7.923, 0.0], [-7.624, 2.641, 0.0], [0.0, 0.0, 31.541]], "elements": ["Al", "Al", "Al", "Al", "Al", "Al", "Al", "Ti", "Ti", "Ti", "Ti", "Ti", "Ti", "Ti", "C", "C", "C", "C", "C", "C", "C", "Ti", "Ti", "Ti", "Ti", "Ti", "Ti", "Ti", "Al", "Al", "Al", "Al", "Al", "Al", "Al", "Ti", "Ti", "Ti", "Ti", "Ti", "Ti", "Ti", "C", "C", "C", "C", "C", "C", "C", "Ti", "Ti", "Ti", "Ti", "Ti", "Ti", "Ti", "Ti", "Ti", "Ti", "Ti", "Ti", "Ti", "Ti", "Ti", "Ti", "Ti", "Ti", "Ti", "Ti", "Ti", "Ti", "Ti", "Ti", "Ti", "Ti", "Ti", "Ti", "Ti", "Ti", "Ti", "Ti", "Ti", "Ti", "Ti"], "positions_angstrom": [[-3.224, 4.084, 16.919], [-8.026, 5.726, 16.918], [-1.48, 0.605, 16.956], [-6.098, 3.522, 16.905], [-0.945, 6.03, 16.918], [-5.882, 8.971, 16.956], [-4.824, 6.262, 16.956], [-1.524, 4.4, 14.616], [-6.139, 7.058, 14.651], [-7.633, 4.356, 14.612], [-4.606, 4.43, 14.612], [-7.58, 9.696, 14.612], [-3.013, 1.785, 14.65], [-3.044, 6.996, 14.651], [-7.623, 7.927, 13.47], [-4.574, 7.921, 13.522], [-6.118, 5.293, 13.482], [-3.053, 5.278, 13.469], [-4.552, 2.65, 13.482], [-1.52, 2.637, 13.47], [-0.001, -0.024, 13.482], [-3.05, 3.522, 12.329], [-7.624, 6.16, 12.33], [-1.532, 0.864, 12.34], [-6.098, 3.52, 12.324], [-1.522, 6.161, 12.329], [-6.081, 8.803, 12.34], [-4.583, 6.176, 12.34], [-1.525, 4.401, 10.059], [-6.099, 7.042, 10.059], [-7.624, 4.401, 10.059], [-4.574, 4.401, 10.059], [-7.624, 9.683, 10.059], [-3.049, 1.761, 10.059], [-3.049, 7.042, 10.059], [-3.05, 3.52, 7.792], [-7.624, 6.161, 7.792], [-1.525, 0.88, 7.792], [-6.1, 3.52, 7.792], [-1.525, 6.161, 7.792], [-6.1, 8.802, 7.792], [-4.575, 6.161, 7.792], [-7.624, 7.922, 6.618], [-4.575, 7.922, 6.618], [-6.099, 5.281, 6.618], [-3.05, 5.281, 6.618], [-4.575, 2.641, 6.618], [-1.525, 2.641, 6.618], [-1.525, 7.922, 6.618], [-1.525, 4.401, 5.5], [-6.099, 7.042, 5.5], [-7.624, 4.401, 5.5], [-4.575, 4.401, 5.5], [-7.624, 9.683, 5.5], [-3.05, 1.761, 5.5], [-3.05, 7.042, 5.5], [-11.702, 13.383, 19.189], [-9.282, 11.816, 19.237], [-7.112, 9.819, 19.237], [-12.196, 10.561, 19.285], [-10.001, 8.726, 19.185], [-8.786, 14.862, 19.186], [-14.092, 15.336, 19.238], [-13.471, 13.795, 21.405], [-11.071, 11.927, 21.448], [-8.76, 10.049, 21.402], [-6.317, 8.212, 21.447], [-11.574, 8.905, 21.447], [-10.671, 14.965, 21.323], [-8.261, 13.128, 21.404], [-11.762, 13.578, 23.715], [-9.366, 11.692, 23.715], [-6.97, 9.806, 23.715], [-12.198, 10.56, 23.715], [-9.802, 8.674, 23.715], [-8.931, 14.71, 23.715], [-14.158, 15.465, 23.715], [-13.505, 13.83, 26.028], [-11.109, 11.944, 26.028], [-8.713, 10.057, 26.028], [-6.317, 8.171, 26.028], [-11.544, 8.925, 26.028], [-10.673, 14.962, 26.028], [-8.277, 13.075, 26.028]]}, "notes_on_the_results": {"warnings": ["To fit the cell, the film's area is enlarged by over 5%. The metal's surface energy is that strained film's. The comparison with measurements used unstrained ones, so it doesn't test this one.", "The work to part, the contact angle and any cap on the work of adhesion are the strained film's too. A thick film or a drop would shed the strain, and its values would need a less strained cell.", "By PET-MAD's energies of known phases, these two would react, by 0.04 eV an atom. This is their contact before any new phase has grown."]}, "run_times": ["search of a film's placings with PET-MAD (84 atoms): 73 s on 16 vCPUs (AMD EPYC).", "r²SCAN+rVV10 relaxation of a slab, 5 runs (28 to 84 atoms): 24 to 276 s each on 16 vCPUs (AMD EPYC, Intel Xeon).", "r²SCAN+rVV10 relaxation of a metal's crystal and slab, 2 runs (8 atoms): 20 to 24 s each on 16 vCPUs (AMD EPYC, Intel Xeon)."]}